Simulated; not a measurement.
{"formula": "La3Rh4Ge4", "space_group": "Immm", "property": "Bader charges", "method": {"name": "r²SCAN, with Bader's analysis of the density", "program": "our DFT code", "known_error": "In our tests on over 100 crystals, our DFT code's and VASP's mean charges of an element differed by 0.01 e in the median, and by about 0.3 e at most, in perchlorates, where our DFT code's match a calculation with all the electrons."}, "notes": ["Sites are numbered by element in the order of the structure's list, and are given only where an element's atoms differ by 0.05 e or more.", "A Bader charge is not an oxidation state: in a salt it's usually smaller, and in an alloy it also counts how the atoms share the space.", "Our own script averages the atoms' charges, and gives any maximum of the density on a bond between two like atoms of a non-metal or metalloid to those atoms.", "Electrons between the atoms, as in an electride, count as an atom's unless the density has a maximum there."], "values": {"mean_charges_e": {"La": 1.57, "Rh": -0.84, "Ge": -0.34}, "charges_of_unlike_sites_e": {"Rh1": -0.63, "Rh2": -1.05, "Ge1": -0.66, "Ge2": -0.02}, "mean_basin_volumes_Å3": {"La": 21.4, "Rh": 21.3, "Ge": 19.0}}, "structure": {"cell": {"a": 4.19, "b": 4.246, "c": 25.354}, "sites": [["La", "2a", 0, 0, 0], ["La", "4j", 0.5, 0, 0.3556], ["Rh", "4i", 0, 0, 0.2498], ["Rh", "4j", 0.5, 0, 0.1006], ["Ge", "4i", 0, 0, 0.4506], ["Ge", "4j", 0.5, 0, 0.1989]], "relaxed_in": "r²SCAN", "starting_structure": "a calculated one from the Materials Project"}, "ground_state": {"method": "r²SCAN", "program": "our DFT code", "energy_above_hull_meV_per_atom": 0, "magnetic_order": "none"}, "run_times": {"this_property": ["Our DFT code, r²SCAN single point with Bader charges (11 atoms, 400 k-points): 43 s on 4 vCPUs (AMD EPYC)."]}}